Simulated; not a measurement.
{"formula": "CeCr(BO3)2", "space_group": "R-3", "property": "lattice thermal conductivity", "of": {"temperature_K": 600}, "method": {"name": "the phonons' Boltzmann equation with three-phonon, four-phonon and isotope scattering but none by spins, and wave-like tunnelling between branches, on forces from r²SCAN+U", "program": "The DFT code, phono3py 4.13 and FourPhonon 1.3, with our own scripts for the force constants", "known_error": "In our test of r²SCAN near 300 K on 44 crystals that are bonded in three dimensions, it lay typically 13% above single crystals' measured values and 50% above polycrystals', and one in ten was off by a factor of 2. None of those was a metal or a magnet, or held hydrogen."}, "notes": ["The crystal is taken as perfectly ordered, and any mixing of its elements on one kind of site, as in a solid solution, would usually lower the conductivity, and greatly if their masses differ widely.", "The conductivity is a mean over directions, for the perfect lattice as it is at 0 K, whether or not that survives to this temperature.", "The force constants were fitted to the forces in 140 randomly displaced supercells, with Born charges found by perturbation theory with PBEsol+U, on the crystal as relaxed in that, with a U of 4 eV on Ce and 2.8 eV on Cr.", "The forces are those of the ferromagnetic state that was calculated, at 0 K. Heat that the spins carry is left out, and so is their scattering of phonons. That scattering would lower the lattice's part, above all where the spins are disordered. In our test at 300 K, MnF₂, MnO and MnTe, and NiO and Fe₂O₃ with a U, came out at 0.7 to 1.4 times their measured conductivities, but Cr₂O₃ at 3.4 times.", "The strongest bonds set the cubic forces' share, which says little of a loosely held atom.", "The carriers' medians are weighted by the heat that each mode carries, and that of the free path needn't be the product of the other two. These medians follow whichever modes still carry the heat, so more scattering can raise them.", "Branches are counted from the lowest at each wavevector.", "The phonons' mesh has 1,089 wavevectors, and a listed mode's share of the heat is that of all its equivalent wavevectors together. The modes nearest Γ also stand for the longer waves that the mesh misses, so their shares, and those of the lowest frequencies, depend on the mesh.", "Tunnelling between branches is in the conductivity, and is left out of the shares of the heat and of the medians.", "The heat capacity and the diffusivity too are the vibrations' alone.", "Wavevectors q are in the reciprocal axes of the conventional cell.", "The remaining notes are on the crystal's structure and ground state.", "In our tests on oxides, the gap in r²SCAN with a U missed measured ones by 0.5 eV on average, and was about as often too wide as too narrow.", "r²SCAN+U can choose the wrong magnetic order, or give one to a crystal that really has none."], "values": {"conductivity_W_per_m_K": 3.5, "conductivity_by_axis_W_per_m_K": {"a": 4.0, "b": 4.0, "c": 2.6}, "isotopically_pure_conductivity_W_per_m_K": 3.5, "conductivity_in_100_nm_grains_W_per_m_K": 2.8, "conductivity_by_axis_within_one_100_nm_grain_W_per_m_K": {"a": 3.3, "b": 3.3, "c": 1.9}, "frequency_below_which_heat_is_carried_in_100_nm_grains_cm-1": {"50%": 81, "90%": 320}, "percent_of_heat_by_the_lowest_three_branches_in_100_nm_grains": 60, "lattice_thermal_diffusivity_mm2_per_s": 1.1, "isochoric_heat_capacity_MJ_per_m3_K": 3.22, "heat_carriers": {"median_free_path_nm": 14, "median_speed_km_per_s": 3.4, "median_lifetime_ps": 4.3, "percent_of_heat_capacity_that_carries_half_the_heat": 0.7}, "frequency_below_which_heat_is_carried_cm-1": {"50%": 65, "90%": 285}, "percent_of_heat_by_frequency_cm-1": {"0 to 50": 29, "50 to 100": 37, "100 to 150": 9, "150 to 200": 7, "200 to 250": 4, "250 to 300": 4, "300 to 350": 1, "350 to 400": 2, "400 to 450": 3, "over 450": 3}, "percent_of_heat_by_branch": {"1": 21, "2": 24, "3": 23, "4": 5, "5": 5, "6": 5, "7 to 30": 17}, "modes_that_carry_the_most_heat": [{"branch": 3, "at": "q = (1/11, 0, 0)", "equivalent_wavevectors": 6, "frequency_cm-1": 58, "speed_km_per_s": 7.6, "lifetime_ps": 11, "percent_of_heat": 8.2}, {"branch": 2, "at": "q = (1/11, 0, 0)", "equivalent_wavevectors": 6, "frequency_cm-1": 33, "speed_km_per_s": 4.8, "lifetime_ps": 17, "percent_of_heat": 4.9}, {"branch": 3, "at": "q = (0, 0, 1/3)", "equivalent_wavevectors": 2, "frequency_cm-1": 41, "speed_km_per_s": 5.9, "lifetime_ps": 27, "percent_of_heat": 4.2}, {"branch": 2, "at": "q = (1/11, 0, 1/3)", "equivalent_wavevectors": 6, "frequency_cm-1": 33, "speed_km_per_s": 3.7, "lifetime_ps": 22, "percent_of_heat": 3.4}, {"branch": 3, "at": "q = (1/11, 0, 1/3)", "equivalent_wavevectors": 6, "frequency_cm-1": 72, "speed_km_per_s": 6.7, "lifetime_ps": 5.7, "percent_of_heat": 2.8}, {"branch": 3, "at": "q = (0, 1/11, 1/3)", "equivalent_wavevectors": 6, "frequency_cm-1": 65, "speed_km_per_s": 6.5, "lifetime_ps": 5.9, "percent_of_heat": 2.7}, {"branch": 1, "at": "q = (0, 1/11, 1/3)", "equivalent_wavevectors": 6, "frequency_cm-1": 35, "speed_km_per_s": 3.7, "lifetime_ps": 18, "percent_of_heat": 2.6}, {"branch": 2, "at": "q = (0, 1/11, 1/3)", "equivalent_wavevectors": 6, "frequency_cm-1": 42, "speed_km_per_s": 5.1, "lifetime_ps": 8.5, "percent_of_heat": 2.5}], "heat_capacity_weighted_anharmonic_linewidth_percent_of_frequency": 3.5, "cubic_forces_at_classical_thermal_displacements_percent_of_harmonic": 19, "four_phonon_percent_of_heat_carrying_phonons_scattering": 13, "tunnelling_percent_of_conductivity": 14}, "structure": {"cell": {"a": 4.851, "c": 16.059}, "sites": [["Ce", "3a", 0, 0, 0], ["Cr", "3b", 0, 0, 0.5], ["B", "6c", 0, 0, 0.2362], ["O", "18f", 0.0295, 0.41, 0.9068]], "relaxed_in": "r²SCAN+U (U = 1 eV on Ce and 1 eV on Cr)", "starting_structure": "a calculated one from the Alexandria database"}, "ground_state": {"method": "r²SCAN+U", "program": "dft", "energy_above_hull_meV_per_atom": 7, "magnetic_order": "ferromagnetic"}, "notes_on_the_results": {"notes": ["The conductivity would be 13% higher without four-phonon scattering, and 1% lower in the relaxation-time approximation.", "Our own correction for the longest sound waves, which phono3py's mesh samples poorly, gives 12% of the conductivity.", "The grains' walls are taken to scatter every phonon. The conductivity in grains includes 0.49 W/(m K) of tunnelling, which was calculated again with the walls' scattering added to the modes' widths. The values by axis within one grain include tunnelling.", "Tunnelling isn't calculated again for the mean values without four-phonon scattering and with one isotope of each element, but is held at 0.49 W/(m K).", "By the fitted force constants, the lowest optical mode at Γ is 111 cm⁻¹, moving the atoms mostly perpendicular to c, with 47% of its kinetic energy on Ce, 38% on O and 11% on Cr; and the lowest mode of the waves that double the cell, at q = (0, 1/2, 1), is 50 cm⁻¹, moving the atoms mostly perpendicular to c, with 68% of its kinetic energy on Ce and 21% on O. A mode can be low because its atoms are heavy, so these shares needn't show which atom is held most loosely.", "A separate calculation of its harmonic spectrum, by frozen waves, found no imaginary mode at its own wavevectors."]}, "run_times": {"this_property": ["Drawing of randomly displaced supercells: 1 s on 4 vCPUs (AMD EPYC).", "r²SCAN+U single point, with its SCF unconverged, 10 runs (spin-polarised): from 2.5 min (40 atoms, 12 k-points) to 7.7 min (50 atoms, 16 k-points) on 16 vCPUs, summing to 50 min.", "r²SCAN+U single point, 145 runs (spin-polarised): from 60 s (30 atoms, 18 k-points) to 15 min (50 atoms, 16 k-points) on 16 vCPUs, summing to 11 h.", "r²SCAN+U single point (50 atoms, 40 k-points, spin-polarised): 16 min on 32 vCPUs (Intel Xeon).", "PBEsol+U single point, 6 runs (10 atoms, spin-polarised): from 6 s (4×4×4 k-mesh, light settings) to 50 s (98 k-points) on 4 vCPUs (Intel Xeon), summing to 1.9 min.", "PBEsol+U search for the lowest filling of the orbitals, 2 runs (10 atoms, 25 k-points, spin-polarised, light settings): 4 to 32 s each on 4 vCPUs (Intel Xeon).", "PBEsol+U relaxation (10 atoms, 98 k-points, spin-polarised, 6 steps): 54 s on 4 vCPUs (Intel Xeon).", "PBEsol+U single point with band energies (10 atoms, 432 k-points, bands at 139 k-points, spin-polarised): 11 s on 16 vCPUs (Intel Xeon).", "PBEsol+U single point with band energies, 2 runs (10 atoms, 432 k-points, spin-polarised): 21 s (bands at 43 k-points) and 21 s (bands at 38 k-points) on 4 vCPUs (Intel Xeon).", "PBEsol+U DFPT permittivity and Born charges with their ground state (10 atoms, 196 k-points, 256-point k-mesh for the field's response in a reduced basis, 720-point k-mesh for the sum of the electric susceptibility, spin-polarised): 2.7 min on 16 vCPUs (Intel Xeon).", "phono3py and FourPhonon, phonon Boltzmann transport with three-phonon scattering and randomly sampled four-phonon processes, after a fit of force constants to given forces (10 atoms, 1,089 three-phonon q-points): 3.8 min on 16 vCPUs (Intel Xeon).", "Together these used 197 vCPU-hours."]}}